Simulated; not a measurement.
{"title": "Ge₂H₅* → GeH* + GeH₄(g), at the two atoms of one dimer (Si–Ge₂H₅ and Si–H) on otherwise H-covered Si(001)-2×1", "sort": "elimination from an adsorbed fragment", "process": "epitaxy on Si from the vapour, or its doping, pretreatment or contamination", "equation": "Ge₂H₅* → GeH* + GeH₄(g)", "surface": "H-covered Si(001)-2×1: rows of dimers, eight to a cell. Each dangling bond bears H, except at the reacting site. The site is the two atoms of one dimer (Si and Si), of which the first bears Ge₂H₅ and the second H. In the equation, * marks a group on the surface.", "series": [{"series": "elimination from an adsorbed fragment, as the reaction changes (crystal: Si; face: (001)-2×1; cover of the other sites: H; site: the two atoms of one dimer)", "what_changes": "the reaction", "here": "Ge₂H₅* → GeH* + GeH₄(g), at the two atoms of one dimer (Si–Ge₂H₅ and Si–H)"}, {"series": "elimination from an adsorbed fragment, as the crystal changes (reaction: Ge₂H₅* → GeH* + GeH₄(g); face: (001)-2×1; cover of the other sites: H; site: the two atoms of one dimer)", "what_changes": "the crystal", "here": "Si, at the two atoms of one dimer (Si–Ge₂H₅ and Si–H)"}, {"series": "elimination from an adsorbed fragment, as the face changes (reaction: Ge₂H₅* → GeH* + GeH₄(g); crystal: Si; cover of the other sites: H)", "what_changes": "the face", "here": "(001)-2×1, at the two atoms of one dimer (Si–Ge₂H₅ and Si–H)"}, {"series": "elimination from an adsorbed fragment, as the site's atoms change (reaction: Ge₂H₅* → GeH* + GeH₄(g); crystal: Si; face: (001)-2×1; cover of the other sites: H; site: the two atoms of one dimer)", "what_changes": "the site's atoms", "here": "at the two atoms of one dimer (Si–Ge₂H₅ and Si–H)"}], "method": {"slab": "The slab has 7 atomic layers, and was built at the bulk's r²SCAN+rVV10 lattice constants. Its lowest two layers are held, as is the underside's ending of H. The top's reconstruction and cover were chosen, and weren't tested against others. For this record DFT relaxed all but the 64 held atoms of the slab's 166 (Ge₂Si₁₁₂H₅₂), in a periodic cell of 15.37 by 15.37 Å at 90° (2.36 nm²) that is 27.5 Å high.", "dft": "Plane-wave PAW DFT in our DFT code, with a cutoff of 510 eV (around which the plane waves fade out), the single k-point (0.25, 0.25), Gaussian smearing of 0.02 eV and a dipole correction. Each gas is one molecule in a box, at the same cutoff. Structures were converged on r²SCAN+rVV10's own forces, to 0.03 eV/Å unless a doubt says otherwise, by our optimiser, in which a learned potential only chooses the next point. Each energy is then a single point with a search for lower electronic states, magnetic ones included. The values in HSE06-D3(BJ), rev-vdW-DF2, RPBE and ωB97M-V are such single points on r²SCAN+rVV10's structures, and not those methods' own minima or saddles. RPBE has no dispersion term, so can put a state that dispersion binds, as it does a large adsorbed molecule, far too high.", "search": "Paths were searched with the potential PET-MAD (PET-MAD-S 1.6, learned from r²SCAN without spin), with D3(BJ) added. From 1 choice of reacting atoms it relaxed 112 poses with the bonds half made, tried to climb from 17 of them to saddles, and drove the bonds from 10 other starts, and found 25 paths, repeats included. 6 of the lowest paths were then tried in DFT. The record gives one that runs downhill from the gas if there is one, and otherwise the lowest, preferring those without side reactions. Each saddle has a negative curvature in DFT, and was followed down on both sides. A lower path, or another reaction altogether, may exist.", "clusters": "A value “on a cluster” is the slab's in ωB97M-V, plus the named method's less ωB97M-V's on H16Ge2Si5, which is cut from each structure around the reacting atoms, with H on its 10 cut bonds. A gas is its own cluster. Those runs are our DFT code's, all-electron and scalar-relativistic, with the functionals in x2c-TZVPPall with added diffuse functions, and with no counterpoise correction. CCSD(T) is on restricted Hartree–Fock orbitals, with a frozen core and frozen natural orbitals, in x2c-TZVPPall, and MP2 adds the step to x2c-QZVPPall with diffuse functions, without extrapolating. Whatever the cluster leaves out, such as most of a molecule's binding by dispersion, stays the hybrid's. As a test of the cut, the change from r²SCAN+rVV10 to ωB97M-V in the reaction energy differs by 0.04 eV between cluster and slab, or 2% of that value.", "zero_point_terms": "They are harmonic, from the vibrations of 8 atoms at and around the reacting bonds, with all the others held. Each is for r²SCAN+rVV10's own states, and needn't suit a method whose value is between others. ", "warnings": "The optimiser's points go through the program's interface for dynamics, which can warn of a trajectory's energy whenever the search jumps to an unrelated structure. A real change of electronic state at a given structure shows against its single point, and is then listed as a doubt."}, "known_errors": ["This sort of step hasn't been checked against measurements. Where 17 of our saddles' energies from the gas were set against experiments, mostly for small molecules on silicon and metals, r²SCAN+rVV10 was off by 0.38 eV on average (70% of their mean size), and too low in 16. On the same structures the error was 0.30 eV (55%) in rev-vdW-DF2, 0.28 eV (51%) in RPBE.", "In 94 random steps of this kind, a second search with two to four times the tries found a path more than 0.1 eV lower, or one with no barrier, in 6, where barriers averaged 1.0 eV. Six slower ones hadn't ended, and neither search can find a mechanism that wasn't among its routes.", "On our structures, mostly of non-metals, VASP's single points repeated 133 of r²SCAN+rVV10's barriers to 0.008 eV on average (1% of their mean size), and 159 reaction energies to 0.012 eV (1%). A finer k-mesh moved such values by under 0.01 eV on average (under 1%), and by 0.17 eV at most.", "Energies are electronic ones, extrapolated to no smearing, with no zero-point, thermal or entropy terms and no spin–orbit coupling. They hold for this slab and coverage, and the slab's size wasn't varied for this case."], "doubts": ["Some of these results are doubtful; see the notes after them."], "reacting_bonds": {"site_and_mechanism": "the group's GeH₃ leaves with one of its own H atoms", "bonds_to_form": ["Ge161–H165"], "bonds_to_break": ["Ge160–Ge161", "Ge160–H165"]}, "outcome": "One saddle was found on the path. The path's largest rise is from the path's start to the products apart.", "values": [{"quantity": "barrier, for a part of the step", "definition": "The energy of the saddle less that of the path's start. In RPBE, another of the path's saddles or minima gives a larger value, which is the one given.", "eV": {"r²SCAN+rVV10": 1.51, "CCSD(T) on a cluster": 1.64, "HSE06-D3(BJ)": 1.55, "rev-vdW-DF2": 1.37, "RPBE": 1.55, "ωB97M-V": 1.6}, "agreement": "The slab's 4 methods with dispersion span 0.23 eV, or 15% of r²SCAN+rVV10's value.", "zero_point_term_to_add_eV": {"r²SCAN+rVV10": -0.07}}, {"quantity": "reverse barrier, for a part of the step", "definition": "The energy of the saddle less that of intermediate 1.", "eV": {"r²SCAN+rVV10": 0.08, "CCSD(T) on a cluster": 0.16, "HSE06-D3(BJ)": 0.14, "rev-vdW-DF2": 0.15, "RPBE": 0.22, "ωB97M-V": 0.2}, "agreement": "The slab's 4 methods with dispersion span 0.12 eV.", "zero_point_term_to_add_eV": {"r²SCAN+rVV10": -0.03}}, {"quantity": "largest rise", "definition": "Each method's own largest rise from one state to a later one, between the reactants and the products, among the states that it calculated. In r²SCAN+rVV10 it's from the path's start to the products apart.", "eV": {"r²SCAN+rVV10": 1.71, "CCSD(T) on a cluster": 1.79, "HSE06-D3(BJ)": 1.79, "rev-vdW-DF2": 1.48, "RPBE": 1.55, "ωB97M-V": 1.74}, "agreement": "The slab's 4 methods with dispersion span 0.31 eV, or 18% of r²SCAN+rVV10's value.", "zero_point_term_to_add_eV": {"r²SCAN+rVV10": -0.07}}, {"quantity": "reaction energy", "definition": "The energy of the products apart less that of the surface before the step. It's negative where the step releases energy. The surface after was relaxed from this path's end, and may not be in its lowest form.", "eV": {"r²SCAN+rVV10": 1.69, "CCSD(T) on a cluster": 1.73, "HSE06-D3(BJ)": 1.72, "rev-vdW-DF2": 1.46, "RPBE": 1.32, "ωB97M-V": 1.67}, "agreement": "The slab's 4 methods with dispersion agree on the sign, and span 0.26 eV, or 15% of r²SCAN+rVV10's value. RPBE, without dispersion, has the same sign as r²SCAN+rVV10.", "zero_point_term_to_add_eV": {"r²SCAN+rVV10": -0.06}}, {"quantity": "reaction energy before anything leaves", "definition": "The energy of the path's end less that of the surface before the step.", "eV": {"r²SCAN+rVV10": 1.46, "CCSD(T) on a cluster": 1.43, "HSE06-D3(BJ)": 1.38, "rev-vdW-DF2": 1.24, "RPBE": 1.5, "ωB97M-V": 1.35}, "agreement": "The slab's 4 methods with dispersion agree on the sign, and span 0.22 eV, or 15% of r²SCAN+rVV10's value. RPBE, without dispersion, has the same sign as r²SCAN+rVV10.", "zero_point_term_to_add_eV": {"r²SCAN+rVV10": -0.04}}, {"quantity": "desorption energy of what leaves", "definition": "The energy of the products apart less that of the path's end. It includes the surface's relaxation afterwards, and no barrier to it was searched for.", "eV": {"r²SCAN+rVV10": 0.23, "CCSD(T) on a cluster": 0.3, "HSE06-D3(BJ)": 0.35, "rev-vdW-DF2": 0.22, "RPBE": -0.18, "ωB97M-V": 0.33}, "agreement": "The slab's 4 methods with dispersion agree on the sign, and span 0.13 eV, or 57% of r²SCAN+rVV10's value. RPBE, without dispersion, has the opposite sign to r²SCAN+rVV10.", "zero_point_term_to_add_eV": {"r²SCAN+rVV10": -0.02}}], "notes": ["Where two minima follow each other on the path, the saddle between them wasn't located. They can differ in conformation or in bonding.", "No rate is given, since the barrier or the vibrations that were calculated don't support one."], "states": {"about": "All of these are r²SCAN+rVV10's, unless a key names another method. An atom's number is its place in the cell, and a bonded neighbour is any atom within about 1.3 times the sum of the covalent radii, which at a saddle can be a mere contact. Energies count from the surface before the step, with any arriving gas far away. An imaginary wavenumber is from DFT's curvature along a direction that the optimiser's model gave, so its size is a lower limit. Stiff vibrations are the harmonic ones above 1300 cm⁻¹, of the atoms around the reacting bonds alone. Bader's charges are left out where their basins were doubtful, and on a slab with covalent bonds between like atoms, where their signs can mislead. Löwdin's are on another scale, and are too positive by the electrons that their orbitals miss, as their mean shows. A slab's gap and edges are those of the whole thin slab at its k-points, surface states and underside included, so they aren't the material's own. Those points omit Γ, so they can overstate even the slab's gap, and serve only to compare states. Where a molecule has no bound empty level, its LUMO is a state of its box. The dipole is the whole cell's, and is positive where its positive end is on top.", "in_order": [{"state": "the surface before the step", "is": "a minimum", "energy_eV": 0.0, "lengths_Å": {"Ge161–H165": 3.26, "Ge160–Ge161": 2.4, "Ge160–H165": 1.53}, "stiff_vibrations_per_cm": [2091, 2103, 2127, 2142, 2144], "bonded_neighbours_Å": {"Ge160": "H165 1.53, H166 1.53, Si11 2.38, Ge161 2.40", "Ge161": "H163 1.52, H164 1.53, H162 1.53, Ge160 2.40", "H165": "Ge160 1.53"}, "loewdin_charges_e": {"Ge160": 0.14, "Ge161": 0.28, "H165": -0.03, "mean of all atoms": 0.04}, "gap_eV": {"r²SCAN+rVV10": 1.97, "HSE06-D3(BJ)": 2.42}, "band_edges_from_the_vacuum_eV": {"r²SCAN+rVV10": {"highest_filled": -5.36, "lowest_empty": -3.39}, "HSE06-D3(BJ)": {"highest_filled": -5.61, "lowest_empty": -3.19}}, "dipole_e_Å": 0.22}, {"state": "the path's start", "is": "a minimum", "energy_eV": -0.03, "lengths_Å": {"Ge161–H165": 3.27, "Ge160–Ge161": 2.41, "Ge160–H165": 1.53}, "stiff_vibrations_per_cm": [2094, 2113, 2121, 2136, 2147], "bonded_neighbours_Å": {"Ge160": "H165 1.53, H166 1.53, Si11 2.39, Ge161 2.41", "Ge161": "H164 1.52, H162 1.53, H163 1.53, Ge160 2.41", "H165": "Ge160 1.53"}, "loewdin_charges_e": {"Ge160": 0.14, "Ge161": 0.27, "H165": -0.02, "mean of all atoms": 0.04}, "gap_eV": {"r²SCAN+rVV10": 1.97, "HSE06-D3(BJ)": 2.43}, "dipole_e_Å": 0.22}, {"state": "the saddle", "is": "a saddle", "energy_eV": 1.48, "lengths_Å": {"Ge161–H165": 1.8, "Ge160–Ge161": 2.56, "Ge160–H165": 1.74}, "angles_deg": {"Ge160–Ge161–H165": 43, "Ge160–H165–Ge161": 93}, "imaginary_wavenumber_per_cm": 243, "stiff_vibrations_per_cm": [1472, 1973, 2118, 2124, 2180], "bonded_neighbours_Å": {"Ge160": "H166 1.56, H165 1.74, Si11 2.41, Ge161 2.56", "Ge161": "H163 1.52, H162 1.52, H164 1.53, H165 1.80, Ge160 2.56", "H165": "Ge160 1.74, Ge161 1.80"}, "loewdin_charges_e": {"Ge160": -0.05, "Ge161": 0.43, "H165": 0.04, "mean of all atoms": 0.04}, "gap_eV": {"r²SCAN+rVV10": 1.97, "HSE06-D3(BJ)": 2.42}, "dipole_e_Å": 0.34}, {"state": "intermediate 1", "is": "a minimum", "energy_eV": 1.4, "lengths_Å": {"Ge161–H165": 1.6, "Ge160–Ge161": 2.91, "Ge160–H165": 1.9}, "stiff_vibrations_per_cm": [1723, 1905, 2148, 2187, 2206], "bonded_neighbours_Å": {"Ge160": "H166 1.58, H165 1.90, Si11 2.42, Ge161 2.91", "Ge161": "H163 1.51, H162 1.51, H164 1.52, H165 1.60, Ge160 2.91", "H165": "Ge161 1.60, Ge160 1.90"}, "loewdin_charges_e": {"Ge160": 0.01, "Ge161": 0.47, "H165": -0.01, "mean of all atoms": 0.04}, "gap_eV": {"r²SCAN+rVV10": 1.96, "HSE06-D3(BJ)": 2.41}, "dipole_e_Å": 0.48}, {"state": "the path's end", "is": "a minimum", "energy_eV": 1.46, "lengths_Å": {"Ge161–H165": 1.53, "Ge160–Ge161": 3.57, "Ge160–H165": 2.69}, "stiff_vibrations_per_cm": [1889, 2094, 2153, 2163, 2178], "bonded_neighbours_Å": {"Ge160": "H166 1.58, Si11 2.35, Si27 2.83", "Ge161": "H162 1.52, H164 1.52, H163 1.52, H165 1.53", "H165": "Ge161 1.53"}, "loewdin_charges_e": {"Ge160": 0.03, "Ge161": 0.38, "H165": -0.05, "mean of all atoms": 0.04}, "gap_eV": {"r²SCAN+rVV10": 1.78, "HSE06-D3(BJ)": 2.25}, "dipole_e_Å": 0.23, "other_bonds_since_the_reactants": "Si27–Ge160 formed"}, {"state": "the surface after the step", "is": "a minimum", "stiff_vibrations_per_cm": [1883], "bonded_neighbours_Å": {"Ge160": "H166 1.58, Si11 2.34, Si27 2.71"}, "loewdin_charges_e": {"Ge160": 0.01, "mean of all atoms": 0.04}, "gap_eV": {"r²SCAN+rVV10": 1.74, "HSE06-D3(BJ)": 2.21}, "band_edges_from_the_vacuum_eV": {"r²SCAN+rVV10": {"highest_filled": -5.38, "lowest_empty": -3.64}, "HSE06-D3(BJ)": {"highest_filled": -5.61, "lowest_empty": -3.4}}, "dipole_e_Å": 0.16, "other_bonds_since_the_reactants": "Si27–Ge160 formed"}, {"state": "the leaving gas", "is": "a molecule of GeH₄", "lengths_Å": {"Ge161–H165": 1.52}, "stiff_vibrations_per_cm": [2164, 2174, 2174, 2176], "bonded_neighbours_Å": {"Ge161": "H163 1.52, H162 1.52, H165 1.52, H164 1.52", "H165": "Ge161 1.52"}, "loewdin_charges_e": {"Ge161": 0.39, "H165": -0.04, "mean of all atoms": 0.04}, "homo_lumo_gap_eV": {"r²SCAN+rVV10": 8.5, "HSE06-D3(BJ)": 8.66}}]}, "structures": {"about": "Positions in Å of the reacting groups and the atoms that hold them, with the vacuum along +z. The slab is periodic in its plane, so two bonded atoms may be printed a cell apart. The minima and saddles are r²SCAN+rVV10's.", "the path's start": "Si11 8.40 7.70 15.00; Si27 7.80 9.61 13.75; Ge160 7.44 7.87 17.18; Ge161 6.05 5.99 17.72; H162 4.85 6.40 18.56; H163 5.54 5.38 16.41; H164 6.83 4.92 18.47; H165 8.53 8.04 18.25; H166 6.58 9.14 17.22", "the saddle": "Si11 8.39 7.70 15.01; Si27 7.81 9.60 13.73; Ge160 7.19 8.06 17.08; Ge161 6.13 5.87 17.87; H162 5.13 6.45 18.87; H163 5.50 5.42 16.57; H164 6.85 4.70 18.55; H165 7.76 6.45 17.37; H166 8.30 8.42 18.11", "the path's end": "Si11 8.45 7.60 15.02; Si27 7.77 9.61 13.81; Ge160 7.00 8.83 16.41; Ge161 5.81 5.85 17.99; H162 4.49 6.30 18.58; H163 5.69 5.72 16.48; H164 6.25 4.53 18.59; H165 6.88 6.91 18.30; H166 8.23 9.44 17.20"}, "notes_on_the_results": {"doubts": ["Ge160–Ge161 and Ge160–H165 parted between intermediate 1 and the path's end, where no saddle was located, so the saddles given are those of other parts of the step."]}, "run_times": ["relaxations with the learned potential PET-MAD and D3(BJ) (166 atoms): 37 s on 8 vCPUs (AMD EPYC).", "search for the step's paths with the learned potential PET-MAD and D3(BJ) (166 atoms): 2,799 s on 16 vCPUs (AMD EPYC).", "r²SCAN+rVV10 relaxation in our DFT code, with the learned potential PET-MAD choosing the steps, 2 runs (161 to 166 atoms): 77 to 89 s each on 16 vCPUs (AMD EPYC).", "r²SCAN+rVV10 single point in our DFT code, with a search for lower electronic states, 7 runs (161 to 166 atoms): 135 to 496 s each on 16 vCPUs (AMD EPYC, Intel Xeon).", "r²SCAN+rVV10 search for saddles and their ends in our DFT code, with the learned potential PET-MAD choosing the steps (166 atoms): 3,138 s on 16 vCPUs (AMD EPYC).", "r²SCAN+rVV10 relaxation of a molecule in our DFT code, with the learned potential PET-MAD choosing the steps (5 atoms): 29 s on 8 vCPUs (AMD EPYC).", "r²SCAN+rVV10 single point of a molecule in our DFT code, with a search for lower electronic states (5 atoms): 26 s on 8 vCPUs (AMD EPYC).", "rev-vdW-DF2 single point of a molecule in our DFT code, with a search for lower electronic states (5 atoms): 19 s on 8 vCPUs (AMD EPYC).", "RPBE single point of a molecule in our DFT code, with a search for lower electronic states (5 atoms): 11 s on 8 vCPUs (AMD EPYC).", "HSE06-D3(BJ) single point of a molecule in our DFT code, with a search for lower electronic states (5 atoms): 24 s on 8 vCPUs (AMD EPYC).", "ωB97M-V single point of a molecule in our DFT code, with a search for lower electronic states (5 atoms): 72 s on 8 vCPUs (AMD EPYC).", "rev-vdW-DF2 single point in our DFT code, with a search for lower electronic states, 2 runs (166 atoms): 101 to 117 s each on 16 vCPUs (AMD EPYC).", "RPBE single point in our DFT code, with a search for lower electronic states, 2 runs (166 atoms): 65 to 104 s each on 16 vCPUs (AMD EPYC).", "HSE06-D3(BJ) single point in our DFT code, with a search for lower electronic states, 2 runs (166 atoms): 22 to 24 s each on one H200.", "ωB97M-V single point in our DFT code, with a search for lower electronic states, 2 runs (166 atoms): 69 to 70 s each on one H200.", "rev-vdW-DF2 single points on 4 structures in our DFT code, with a search for lower electronic states (166 atoms): 444 s on 16 vCPUs (AMD EPYC).", "RPBE single points on 4 structures in our DFT code, with a search for lower electronic states (166 atoms): 251 s on 16 vCPUs (AMD EPYC).", "HSE06-D3(BJ) single points on 4 structures in our DFT code, with a search for lower electronic states (166 atoms): 86 s on one H100.", "ωB97M-V single points on 4 structures in our DFT code, with a search for lower electronic states (166 atoms): 272 s on one H200.", "r²SCAN+rVV10 force constants by finite differences in our DFT code, 6 runs (161 to 166 atoms): 292 to 865 s each on 16 vCPUs (AMD EPYC).", "r²SCAN+rVV10 force constants by finite differences in our DFT code (5 atoms): 81 s on 8 vCPUs (AMD EPYC).", "single points of a molecule or a capped cluster in HSE06-D3(BJ), ωB97M-V, r²SCAN+rVV10, in a triple-zeta basis, in our DFT code, 7 runs (5 to 23 atoms): 6 to 44 s each on 8 vCPUs (AMD EPYC).", "CCSD(T) of a molecule or a capped cluster in a triple-zeta basis, with MP2 in a quadruple-zeta one, in our DFT code, 6 runs (18 to 23 atoms): 91 to 245 s each on 16 vCPUs (AMD EPYC, Intel Xeon).", "CCSD(T) of a molecule or a capped cluster in a triple-zeta basis, with MP2 in a quadruple-zeta one, in our DFT code (5 atoms): 8 s on 8 vCPUs (AMD EPYC)."]}